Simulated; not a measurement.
{"formula": "La3AgC", "space_group": "C2/m", "property": "Bader charges", "method": {"name": "r²SCAN, with Bader's analysis of the density", "program": "our DFT code", "known_error": "In our tests on over 100 crystals, our DFT code's and VASP's mean charges of an element differed by 0.01 e in the median, and by about 0.3 e at most, in perchlorates, where our DFT code's match a calculation with all the electrons."}, "notes": ["Sites are numbered by element in the order of the structure's list, and are given only where an element's atoms differ by 0.05 e or more.", "A Bader charge is not an oxidation state: in a salt it's usually smaller, and in an alloy it also counts how the atoms share the space.", "Our own script averages the atoms' charges, and gives any maximum of the density on a bond between two like atoms of a non-metal or metalloid to those atoms.", "Electrons between the atoms, as in an electride, count as an atom's unless the density has a maximum there."], "caution": "The crystal's structure or ground state is in some doubt; see the notes after the results.", "structure": {"cell": {"a": 14.039, "b": 3.836, "c": 10.685, "beta": 105.96}, "sites": [["La", "4i", 0.1274, 0, 0.1949], ["La", "4i", 0.1659, 0, 0.6054], ["La", "4i", 0.3543, 0, 0.1028], ["Ag", "4i", 0.4638, 0, 0.6151], ["C", "4i", 0.2581, 0, 0.8509]], "relaxed_in": "r²SCAN", "starting_structure": "a calculated one from the Alexandria database"}, "values": {"mean_charges_e": {"La": 1.07, "Ag": -1.22, "C": -1.98}, "charges_of_unlike_sites_e": {"La1": 0.95, "La2": 1.04, "La3": 1.22}, "mean_basin_volumes_Å3": {"La": 29.0, "Ag": 32.8, "C": 18.4}}, "ground_state": {"method": "r²SCAN", "program": "our DFT code", "energy_above_hull_meV_per_atom": 24, "magnetic_order": "ferromagnetic", "kind_of_order_is_decided_in_this_method": false}, "notes_on_the_results": {"notes": ["The remaining notes are on the crystal's structure and ground state.", "The magnetic order is undecided, since a rougher run with opposed spins, which are slight within the atomic spheres, ended near or below parallel spins and wasn't followed up. DFT often gives a metal weak moments that the real one lacks, so this one's may not be real."]}, "run_times": {"this_property": ["Our DFT code, r²SCAN single point with Bader charges, 2 runs (10 atoms, 400 k-points, spin-polarised): 82 s to 1.7 min each on 16 vCPUs (AMD EPYC)."]}}